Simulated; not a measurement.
{"formula": "Zr6Os7Al16", "space_group": "Fm-3m", "property": "orbital make-up of the electronic states", "method": {"name": "r²SCAN, with Löwdin's projections of the states", "program": "our DFT code", "known_error": "In our tests on 61 crystals, our DFT code and VASP agreed within 0.05 eV on a centre and 1 point on a share nine times in ten, but another choice of orbitals often changes a share by 10 to 60% of itself, and typically moves a centre by 0.1 eV, or by 0.3 for an early metal's d and 0.7 for a metal's p."}, "notes": ["Our DFT code projects the states on free atoms' orbitals, made orthogonal by Löwdin's method, and our own script averages over energy, so counts and shares are approximate.", "A shell's centre is the mean energy of the middle 80% of its filled states, over all its element's atoms, and its marks are the means around their 10% and 90% points. Its count includes its share of the bonds, so a formally empty shell has one too.", "Energies are from the Fermi level, and states are counted down to −12 eV, or −17 for Zr 4d and Al 3p. A shell may have gaps between its marks, so its centre is a mean and needn't be a level. Weight in a distant band can pull a mark far out, and the centre too.", "Densities of states are of both spins, and are converged to about 5%, except beside narrow peaks and in dips. Those at the Fermi level are averaged over about 0.1 eV, so beside a steep edge they take in its tail.", "The rest of the states lies in shells that aren't named, such as most elements' outer s, or in no orbital, as between the atoms. Most metals' empty p shells aren't projected on, so their neighbours' counts and shares take in part of that weight.", "These states are calculated without spin–orbit coupling, which would split Os 5d."], "structure": {"cell": {"a": 12.321}, "sites": [["Zr", "24e", 0.291, 0, 0], ["Os", "4a", 0, 0, 0], ["Os", "24d", 0, 0.25, 0.25], ["Al", "32f", 0.1199, 0.1199, 0.1199], ["Al", "32f", 0.3356, 0.3356, 0.3356]], "relaxed_in": "r²SCAN", "starting_structure": "a calculated one from the Open Quantum Materials Database"}, "values": {"filled_shells": {"Zr 4d": {"electrons_per_atom": 3.0, "centre_eV": -2.15, "lower_mark_eV": -5.5, "upper_mark_eV": -0.3}, "Os 5d": {"electrons_per_atom": 7.3, "centre_eV": -2.72, "lower_mark_eV": -5.0, "upper_mark_eV": -1.0}, "Al 3p": {"electrons_per_atom": 2.2, "centre_eV": -3.81, "lower_mark_eV": -7.8, "upper_mark_eV": -0.8}}, "states_at_the_fermi_level_per_eV_per_atom": 0.55, "mean_states_per_eV_per_atom_in_ranges_from_the_fermi_level": {"−1.5 to 0 eV": 0.61, "−0.3 to 0 eV": 0.5, "0 to 0.3 eV": 0.5, "0 to 1.5 eV": 0.43}, "shares_at_the_fermi_level_percent": {"Zr 4d": 43, "Os 5d": 26, "Al 3p": 22, "the rest": 9}, "states_at_the_fermi_level_per_eV_per_atom_of_its_element": {"Zr 4d": 1.15, "Os 5d": 0.6, "Al 3p": 0.22}}, "ground_state": {"method": "r²SCAN", "program": "our DFT code", "energy_above_hull_meV_per_atom": 17, "magnetic_order": "none"}, "notes_on_the_results": {"notes": ["Within 1.5 eV of the Fermi level the density of states, per eV and atom and averaged over about 0.1 eV, is highest (0.96) at −1.35 eV. Within 1.5 eV of the Fermi level it is lowest (0.13) at +1.20 eV."]}, "run_times": {"this_property": ["Our DFT code, r²SCAN single point with density of states (29 atoms, 5×5×5 k-mesh, 9×9×9 k-mesh for the density of states): 33 s on 16 vCPUs (AMD EPYC)."]}}